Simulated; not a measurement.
{"film": "amorphous Ga₂O₃", "defect": "an oxygen vacancy", "method": "Plane-wave PAW DFT in VASP 6.6.1, with the potentials In_d, Ga_d_GW, Zn, O and H, at 450 eV, in a periodic amorphous cell of about 72 metal atoms, made self-consistent at the one k-point (¼, ¼, ¼). Each run begins with a rough one in PBEsol, which in a charged cell gives a BRMIX warning, as it starts from neutral atoms. Every run is a single point at a structure that r²SCAN relaxed in our DFT code, in a cell that a learned potential had quenched. A defect's structure is a minimum from a search about one site. It needn't be the lowest there, nor its charge the stable one. The cell has one defect for about 100 O, and a uniform background cancels any charge. Its O are matched to the perfect film's by the least movement, which also names any vacant site, and a distance from the defect is from the nearest of that site and its H. r²SCAN and LAK are meta-GGAs, and HSE06 is a screened hybrid. A shift is a core electron's binding energy, as XPS sees it, less its element's mean in the perfect cell. An initial-state shift has no hole, and is that of the depth of r²SCAN's 1s level, for the metals too. A shift with the hole comes from the cost in total energy of taking an electron from one atom's O 1s, In 3d, Ga 2p or Zn 2p shell and out of the cell, while the valence electrons relax, without spin, and the atoms and the other core electrons are held. That cost less the 1s level's depth is set against its mean over eight O, or two atoms of that metal, drawn at random from the perfect cell, and the difference is added to the initial-state shift. A defect's cell is aligned with the perfect one on the levels of the half of the atoms that lie furthest from the defect. The atoms described are any hydroxyl's O, the nearest metal to any H on metal and, where electrons are trapped, the nearby metal or pair of metals whose spheres gain most s electrons in r²SCAN. Beside an H, those must also match the metals that hold the electrons in our DFT code. If that leaves no O or no metal, the most changed one is added, which is that within 4 Å whose 1s level the defect moves most, up or down. In, Ga and Zn count as bonded to O within 2.65, 2.35 and 2.5 Å, and to H within 2.45, 2.2 and 2.25, and H to O within 1.3.", "film's_making": "The film is modelled by 8 cubic, periodic and stoichiometric cells of 180 atoms, with no surface and no hydrogen of their own. A learned potential cooled each from a melt, at 10 K/ps from 1,900 to 700 K, at no pressure. r²SCAN relaxed the cells to zero pressure, though a cube keeps a shear stress of about 1 GPa, and aged them: it put a vacancy (neutral, and +2) or a proton at each O, or a hydride beside each metal atom, relaxed, undid that and relaxed again, and kept any form that was over 0.04 eV lower with no O–O or metal–metal bond. A wider search can still find lower ones. A sputtered or ALD film isn't made so, and its structure may differ.", "known_errors": "An initial-state shift can have the wrong sign beside a defect: in our first 450 or so defects, r²SCAN's hole added 0.4 to 1.0 eV at a hydroxyl, and took 0.3 to 1.0 eV from a metal with trapped electrons, 0.2 ± 0.1 from a hydride's metal and 0.1 ± 0.2 from an O beside a vacancy. Beside a charged defect that was alone, with no free carriers, the shifts would be roughly 0.2 eV higher for each positive charge and lower for each negative one, which can be 100% of them, and that isn't added. The few drawn atoms leave the zero of the shifts with a hole unsure by about 0.04 eV, or 8% of a shift of 0.5 eV. In five defects' cells, a cutoff of 600 eV or four k-points moved r²SCAN's shifts by at most 0.01 eV, or 2% of their mean size. Between gases, such shifts were within about 5% of those of PySCF with all electrons, though each metal had only two or three gases. No larger cell was tried, and no second code has repeated a film.", "lab_check": "Against hydroxyls' measured O 1s shifts in eight crystalline hydroxides and oxyhydroxides, r²SCAN's were 14% (0.16 eV) off on average, mostly too small, which passes our bar of 25%. LAK's and HSE06's were 12% off. In amorphous InGaZnO₄, ZnGa₂O₄ and ZnAl₂O₄, seven separations of O 1s from a metal's line, less the same in that metal's own oxide, were 92% (0.23 eV) off in r²SCAN, which misses that bar, though the sources themselves scatter by 0.1 to 0.3 eV. The shifts of metal–metal bonds in GaSe and InSe had the right sign and were 33% too small, but are too few for a test. No shift at a vacancy or a hydride was checked.", "series": "XPS shifts: oxygen vacancies in amorphous Ga₂O₃", "cell": {"name": "cell 2, site 154", "atoms_with_no_defect": "Ga72 O108", "side_Å": 12.88, "film's_density_g/cm³": 5.26}, "charge": "+2", "metals_about_the_vacant_site_in_the_perfect_film": "Ga3", "atoms_within_4_Å_of_the_defect_or_described_below,_by_their_numbers_in_this_cell,_xyz_in_Å": "the vacant site: 0.00 0.00 0.00; O 120: -1.46 -0.08 -1.39; Ga 61: -1.91 -0.98 0.21; O 92: -0.82 -1.15 1.73; Ga 16: -0.39 1.49 -1.72; O 98: 1.70 1.06 1.78; Ga 46: 0.38 -0.01 2.66; O 154: 0.65 2.59 -0.63; O 87: -1.41 -2.61 -0.81; Ga 37: 1.85 2.59 0.77; O 125: 0.78 0.92 -3.07; O 100: -0.92 1.48 2.82; O 155: -3.15 0.53 0.92; O 111: 1.87 -1.26 2.65; O 119: -2.10 2.35 -1.52; Ga 59: -2.61 1.94 1.96; Ga 26: -2.02 -2.11 -2.50; Ga 4: -3.06 0.79 -2.25; Ga 56: 3.11 0.10 2.43; O 161: 3.41 2.02 -0.40", "atoms": [{"line": "O 1s of atom 155", "is": "the most changed O within 4 Å", "neighbours_(and_how_many_O_each_metal_has)": "Ga at 1.84 Å (4 O), Ga at 1.87 Å (4 O), Ga at 2.08 Å (5 O)", "from_the_defect_Å": 3.33, "in_the_perfect_film": "Ga at 1.79 Å (4 O), Ga at 1.79 Å (4 O)", "moved_from_there_Å": 0.71, "initial-state_shift_in_r²SCAN_eV": 0.3, "of_which_the_change_from_the_perfect_film_eV": 1.02, "shift_with_the_hole_eV": {"r²SCAN": 0.23, "LAK": 0.24, "HSE06": 0.23}}, {"line": "Ga 2p of atom 16", "is": "the most changed metal within 4 Å", "neighbours": "O at 1.87, 1.88, 1.92, 1.94 and 2.22 Å; nearest metal Ga at 2.81 Å", "from_the_defect_Å": 2.31, "in_the_perfect_film": "O at 1.85, 1.92, 1.92, 1.93 and 2.15 Å; nearest metal Ga at 2.97 Å", "moved_from_there_Å": 0.44, "initial-state_shift_in_r²SCAN_eV": 0.58, "of_which_the_change_from_the_perfect_film_eV": 0.67, "shift_with_the_hole_eV": {"r²SCAN": 0.54, "LAK": 0.54, "HSE06": 0.56}}], "other_atoms_within_4_Å": {"columns": "the atom (and its neighbours), its distance from the defect in Å, its initial-state shift in r²SCAN, and the change in that from the perfect film, in eV", "rows": ["O 120 (Ga3, was Ga4) 2.02 0.63 0.82", "Ga 61 (5 O) 2.16 0.45 0.63", "O 92 (Ga3) 2.23 0.79 0.94", "O 98 (Ga3) 2.68 0.56 0.30", "Ga 46 (5 O) 2.69 0.51 0.65", "O 154 (Ga3) 2.75 0.37 0.39", "O 87 (Ga3) 3.07 0.07 0.26", "Ga 37 (5 O) 3.27 -0.05 0.15", "O 125 (Ga3) 3.30 0.38 0.15", "O 100 (Ga4, was Ga3) 3.32 0.57 0.98", "O 111 (Ga3) 3.48 0.22 -0.03", "O 119 (Ga4) 3.50 -0.29 0.14", "Ga 59 (4 O) 3.79 -0.10 0.58", "Ga 26 (4 O, was 5 O) 3.84 0.27 0.43", "Ga 4 (5 O) 3.88 0.21 0.47", "Ga 56 (4 O) 3.94 0.26 0.07", "O 161 (Ga3) 3.98 -0.22 0.14"]}, "initial-state_shifts_in_r²SCAN_of_the_cell's_107_O": {"mean_change_from_the_perfect_film_of_the_11_within_4_Å_eV": 0.46, "greatest_eV": {"here": 0.95, "at_the_same_sites_in_the_perfect_film": 0.86}, "number_over_+0.8_eV": {"here": 2, "at_the_same_sites_in_the_perfect_film": 2}}, "rough_addition_to_the_shifts_beside_the_defect_if_it_were_alone,_with_no_background_or_free_carriers,_as_a_point_charge_in_the_film's_calculated_static_permittivity_eV": 0.47, "mean_seconds_for_one_hole_on_16_vCPUs,_with_the_last_two_starting_from_r²SCAN's_orbitals": {"the start in PBEsol": 272, "r²SCAN": 395, "LAK": 398, "HSE06": 2831}, "run_times": ["r²SCAN ground state, with core levels and field gradients, in VASP, 2 runs (179 to 180 atoms): 594 to 666 s each on 16 vCPUs (AMD EPYC, Intel Xeon).", "single points with a core hole in r²SCAN, then LAK, then HSE06, in VASP, 2 runs (179 atoms): 3,777 to 4,016 s each on 16 vCPUs (AMD EPYC, Intel Xeon).", "LAK ground state, with core levels and field gradients, in VASP (179 atoms): 672 s on 16 vCPUs (AMD EPYC).", "HSE06 ground state, with core levels and field gradients, in VASP (179 atoms): 3,144 s on 16 vCPUs (AMD EPYC)."]}